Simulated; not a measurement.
{"formula": "K2TiSi3O9", "space_group": "R3", "property": "Bader charges", "method": {"name": "r²SCAN, with Bader's analysis of the density", "program": "our DFT code", "known_error": "In our tests on over 100 crystals, our DFT code's and VASP's mean charges of an element differed by 0.01 e in the median, and by about 0.3 e at most, in perchlorates, where our DFT code's match a calculation with all the electrons."}, "notes": ["Sites are numbered by element in the order of the structure's list, and are given only where an element's atoms differ by 0.05 e or more.", "A Bader charge is not an oxidation state: in a salt it's usually smaller, and in an alloy it also counts how the atoms share the space.", "Our own script averages the atoms' charges, and gives any maximum of the density on a bond between two like atoms of a non-metal or metalloid to those atoms.", "The remaining notes are on the crystal's structure and ground state.", "In a wide-gap oxide of Ti, V, Nb, Ta, Mo or W, the gap in r²SCAN is typically 0 to 15% below the measured edge of absorption, by our tests."], "structure": {"cell": {"a": 10.049, "c": 14.774}, "sites": [["K", "3a", 0, 0, 0], ["K", "9b", 0.0054, 0.7733, 0.5002], ["Ti", "3a", 0, 0, 0.2759], ["Ti", "3a", 0, 0, 0.758], ["Si", "9b", 0.0696, 0.3445, 0.3305], ["Si", "9b", 0.1189, 0.35, 0.8298], ["O", "9b", 0.0325, 0.3564, 0.2235], ["O", "9b", 0.045, 0.1763, 0.3516], ["O", "9b", 0.0783, 0.8943, 0.8352], ["O", "9b", 0.0885, 0.3867, 0.7255], ["O", "9b", 0.179, 0.1272, 0.1967], ["O", "9b", 0.1848, 0.092, 0.6827]], "relaxed_in": "r²SCAN", "starting_structure": "a measured one from the Crystallography Open Database"}, "values": {"mean_charges_e": {"K": 0.89, "Ti": 2.46, "Si": 3.32, "O": -1.58}, "charges_of_unlike_sites_e": {"O1": -1.69, "O2": -1.51, "O3": -1.52, "O4": -1.69, "O5": -1.53, "O6": -1.52}, "mean_basin_volumes_Å3": {"K": 20.6, "Ti": 6.8, "Si": 2.8, "O": 16.8}}, "ground_state": {"method": "r²SCAN", "program": "our DFT code", "energy_above_hull_meV_per_atom": 5, "magnetic_order": "none"}, "notes_on_the_results": {"notes": ["The basins leave out 4% of the cell, where the density is under 0.001 electrons per bohr³.", "The remaining notes are on the crystal's structure and ground state.", "The crystal lies 5 meV per atom above another structure of this formula, a measured one (COD 9007381) in space group P6_3/m."]}, "run_times": {"this_property": ["Our DFT code, r²SCAN single point with Bader charges (30 atoms, 108 k-points): 23 s on 16 vCPUs (AMD EPYC)."]}}